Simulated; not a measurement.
{"formula": "Sn2OF5", "space_group": "C2/m", "property": "Seebeck coefficient against doping and temperature", "of": {"carriers": "electrons"}, "method": {"name": "Boltzmann equation at a constant relaxation time, on r²SCAN's bands with spin–orbit coupling", "program": "The DFT code and BoltzTraP2 26.3.1"}, "notes": ["BoltzTraP2 interpolated the bands from 315 k-points that symmetry leaves distinct, and misses further points near the edges by about 1 meV.", "Each mass is that of one parabolic band with as many electrons and the same conductivity or Seebeck coefficient.", "The values without an axis are for grains of all orientations side by side. In so low a symmetry the axes are the conductivity's principal ones, which are found anew at each doping and temperature.", "While one sign of carrier conducts, the coefficient depends on how the relaxation time changes with energy, and not on its length. The second set of values has scattering in proportion to the density of states, which in doped crystals missed measurements by more, nearly always falling short, and sometimes had the wrong sign.", "The highest power factor is sought among the dopings of 10¹⁷ to 10²¹ per cm³ that give the coefficient the carriers' own sign, and leave the Fermi level within 0.5 eV of the gap.", "Doping only moves the Fermi level in the static crystal's bands, which is crude at 10²¹ per cm³. Phonon drag and polarons are left out, and whether the crystal can be so doped or so heated isn't calculated.", "The remaining notes are on the crystal's structure and ground state.", "The gap of a halide in r²SCAN is typically 25 to 35% too narrow, by our tests."], "caution": "Some of these results are doubtful; see the notes after them.", "structure": {"cell": {"a": 9.185, "b": 6.685, "c": 8.33, "beta": 116.46}, "sites": [["Sn", "2a", 0, 0, 0], ["Sn", "2c", 0, 0, 0.5], ["Sn", "4i", 0.4718, 0, 0.1759], ["O", "4g", 0, 0.3053, 0], ["F", "4i", 0.1038, 0, 0.2609], ["F", "4i", 0.2225, 0, -0.0014], ["F", "4i", 0.2995, 0, 0.6473], ["F", "8j", 0.087, 0.2908, 0.7001]], "relaxed_in": "r²SCAN", "starting_structure": "a measured one from the Crystallography Open Database"}, "values": {"net_doping_per_cm3": [1e+18, 1e+19, 1e+20, 1e+21], "seebeck_coefficient_microvolt_per_K": {"300 K": [-405, -214, -70, null], "600 K": [-496, -300, -126, null], "900 K": [-550, -353, -169, null]}, "seebeck_coefficient_with_scattering_by_density_of_states_microvolt_per_K": {"300 K": [-355, -170, -43, null], "600 K": [-444, -250, -85, null], "900 K": [-495, -299, -119, null]}, "seebeck_coefficient_by_axis_microvolt_per_K": {"best conducting": {"300 K": [-406, -216, -71, null], "600 K": [-499, -304, -130, null], "900 K": [-555, -359, -175, null]}, "second": {"300 K": [-404, -213, -68, null], "600 K": [-494, -298, -125, null], "900 K": [-548, -351, -168, null]}, "third": {"300 K": [-405, -214, -68, null], "600 K": [-494, -299, -123, null], "900 K": [-545, -348, -160, null]}}, "conductivity_over_relaxation_time_1e18_per_ohm_m_s": {"300 K": [0.055, 0.54, 5.1, null], "600 K": [0.053, 0.52, 5.0, null], "900 K": [0.05, 0.5, 4.8, null]}, "conductivity_over_relaxation_time_by_axis_1e18_per_ohm_m_s": {"best conducting": {"300 K": [0.062, 0.62, 6.0, null], "600 K": [0.06, 0.6, 5.8, null], "900 K": [0.058, 0.58, 5.7, null]}, "second": {"300 K": [0.056, 0.55, 5.1, null], "600 K": [0.053, 0.52, 4.9, null], "900 K": [0.049, 0.49, 4.7, null]}, "third": {"300 K": [0.047, 0.47, 4.4, null], "600 K": [0.045, 0.44, 4.2, null], "900 K": [0.042, 0.42, 3.9, null]}}, "fermi_level_above_the_conduction_band_bottom_eV": {"300 K": [-0.06, 0.01, 0.15, null], "600 K": [-0.17, -0.04, 0.13, null], "900 K": [-0.3, -0.12, 0.1, null]}, "conductivity_mass_in_electron_masses": {"300 K": [0.51, 0.52, 0.55, null], "600 K": [0.54, 0.54, 0.57, null], "900 K": [0.56, 0.57, 0.59, null]}, "seebeck_mass_in_electron_masses": {"300 K": [0.5, 0.5, 0.51, null], "600 K": [0.51, 0.51, 0.52, null], "900 K": [0.52, 0.52, 0.52, null]}, "highest_power_factor_over_relaxation_time_1e10_W_per_m_K2_s": {"300 K": 2.9, "600 K": 8.0, "900 K": 14}, "doping_at_that_power_factor_per_cm3": {"300 K": 3e+19, "600 K": 9e+19, "900 K": 1e+20}, "seebeck_coefficient_at_that_power_factor_microvolt_per_K": {"300 K": -131, "600 K": -136, "900 K": -142}, "gap_of_these_bands_eV": 2.54}, "ground_state": {"method": "r²SCAN", "program": "dft", "energy_above_hull_meV_per_atom": 0, "magnetic_order": "none"}, "notes_on_the_results": {"notes": ["The bands have a gap of 2.54 eV, against a gap of 2.54 eV without spin–orbit coupling.", "Within 0.3 eV of their bottom, the conduction bands have minima at the zone-boundary point k = (0, 0, 0.5) (one valley). Here k is in the reciprocal axes of the conventional cell. Valleys with a barrier of under 15 meV between them count as one.", "A null Seebeck coefficient at one doping is where the Fermi level would lie over 0.5 eV beyond the gap, which wasn't calculated."], "on_the_method": {"known_error": "In our only tests with gaps over 1 eV in r²SCAN, on three oxides and TiCoSb, whose gaps reach 2.2 eV, it fell short of all 14 measured coefficients, typically by a third."}}, "run_times": {"this_property": ["r²SCAN+SOC single point with band energies, 3 runs (16 atoms, 48 k-points): from 18 s (bands at 36 k-points) to 59 s (bands at 264 k-points) on 16 vCPUs (AMD EPYC), summing to 97 s.", "BoltzTraP2, band interpolation and Boltzmann transport (16 atoms, 2 bands, 315 irreducible k-points): 6 s on 4 vCPUs (AMD EPYC).", "BoltzTraP2, band interpolation and search for valleys (16 atoms, 2 bands, 315 irreducible k-points): 4 s on 4 vCPUs (AMD EPYC).", "Together these used 27 vCPU-minutes."]}}